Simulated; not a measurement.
{"series": "AlN with n Ca on cation sites and n Zr on cation sites, in a cell of 48 formula units, as a film at 0% strain", "what_changes": "the number n", "about": "These values are gathered from the members' own records, and the series may have further members that aren't given here. A pair of members is compared in the methods that have both. The methods disagree on it if two put it in opposite orders, each by more than any stated margin, and it's otherwise too close to tell if one is within that margin. Signs are counted likewise. A percentage is null where the mean size is within the margin. Agreement between methods doesn't show that they're right.", "quantities": [{"quantity": "the wurtzite phase's gap, in eV", "methods_and_checks": ["DFT, from structures that the learned potential PET-MAD proposed. Each semilocal functional has its own relaxations, and any other method is a single point on those of r²SCAN+rVV10. A film is a bulk cell, strained from its own composition's stress-free wurtzite phase. The gap counts a defect's level. The nearest checks against measurements follow. The HSE06 gap, against AlScN, AlBN, AlYN and ZnMgO films: 12% off on 13 values (mark 10%); the changes are 39% off; 7 of 8 go the right way. This missed our marks."], "members": [{"member": "n = 0 (Al48N48)", "r²SCAN+rVV10": 4.89, "r²SCAN": 4.9, "PBEsol": 4.11, "LDA": 4.42, "HSE06": 5.63, "G₀W₀@r²SCAN": 6.42}, {"member": "n = 4 (Al40Ca4Zr4N48)", "r²SCAN+rVV10": 2.63, "r²SCAN": 2.65, "PBEsol": 2.26, "LDA": 2.24, "HSE06": 3.46}, {"member": "n = 8 (Al32Ca8Zr8N48)", "r²SCAN+rVV10": 1.91, "r²SCAN": 1.93, "PBEsol": 1.58, "LDA": 1.53, "HSE06": 2.67}], "agreement": {"margin": 0.03, "all methods": {"on_each_member's_sign": {"agree": 3, "disagree": 0}, "on_each_pair's_order": {"agree": 3, "disagree": 0}}, "r²SCAN against r²SCAN+rVV10": {"on_each_member's_sign": {"agree": 3, "disagree": 0}, "on_each_pair's_order": {"agree": 3, "disagree": 0}, "mean_difference": 0.0167, "mean_absolute_difference_as_percent_of_the_mean_size": 0.5, "mean_absolute_difference_in_changes_between_members_as_percent_of_their_mean_size": 0.3}, "PBEsol against r²SCAN+rVV10": {"on_each_member's_sign": {"agree": 3, "disagree": 0}, "on_each_pair's_order": {"agree": 3, "disagree": 0}, "mean_difference": -0.493, "mean_absolute_difference_as_percent_of_the_mean_size": 15.7, "mean_absolute_difference_in_changes_between_members_as_percent_of_their_mean_size": 15.1}, "LDA against r²SCAN+rVV10": {"on_each_member's_sign": {"agree": 3, "disagree": 0}, "on_each_pair's_order": {"agree": 3, "disagree": 0}, "mean_difference": -0.413, "mean_absolute_difference_as_percent_of_the_mean_size": 13.1, "mean_absolute_difference_in_changes_between_members_as_percent_of_their_mean_size": 3.0}, "HSE06 against r²SCAN+rVV10": {"on_each_member's_sign": {"agree": 3, "disagree": 0}, "on_each_pair's_order": {"agree": 3, "disagree": 0}, "mean_difference": 0.777, "mean_absolute_difference_as_percent_of_the_mean_size": 24.7, "mean_absolute_difference_in_changes_between_members_as_percent_of_their_mean_size": 3.0}}}, {"quantity": "the barrier to uniform reversal by the layered hexagonal structure, in meV per formula unit", "methods_and_checks": ["DFT, from structures that the learned potential PET-MAD proposed. Each semilocal functional has its own relaxations, and any other method is a single point on those of r²SCAN+rVV10. A film is a bulk cell, strained from its own composition's stress-free wurtzite phase. A barrier is its top over the starting state, so it leaves out the larger climb from any lower structure on the way. Barriers have no measured values. The nearest checks against measurements follow, for r²SCAN+rVV10. The steepest slope of a uniform reversal's energy against its polarisation, in stress-free cells, against alloy films' coercive fields: 4.0 times as large on 9 values (mark 50%). This missed our marks. In clamped AlScN it's 6 times. Films switch by nuclei and moving walls. That slope's relative changes, against those of coercive fields: the changes are 39% off; 12 of 14 go the right way. This met our marks."], "members": [{"member": "n = 0 (Al48N48)", "r²SCAN+rVV10": 434.9, "r²SCAN": 440.3, "PBEsol": 397.0, "LDA": 405.3, "HSE06": 431.1, "RPA@r²SCAN": 435.8}, {"member": "n = 4 (Al40Ca4Zr4N48)", "r²SCAN+rVV10": 362.6, "r²SCAN": 367.8, "PBEsol": 319.7, "LDA": 323.2, "HSE06": 357.6}, {"member": "n = 8 (Al32Ca8Zr8N48)", "r²SCAN+rVV10": 307.2, "r²SCAN": 314.6, "PBEsol": 265.9, "LDA": 264.2, "HSE06": 305.1}], "agreement": {"margin": 2.0, "all methods": {"on_each_member's_sign": {"agree": 3, "disagree": 0}, "on_each_pair's_order": {"agree": 3, "disagree": 0}}, "r²SCAN against r²SCAN+rVV10": {"on_each_member's_sign": {"agree": 3, "disagree": 0}, "on_each_pair's_order": {"agree": 3, "disagree": 0}, "mean_difference": 6.0, "mean_absolute_difference_as_percent_of_the_mean_size": 1.6, "mean_absolute_difference_in_changes_between_members_as_percent_of_their_mean_size": 1.7}, "PBEsol against r²SCAN+rVV10": {"on_each_member's_sign": {"agree": 3, "disagree": 0}, "on_each_pair's_order": {"agree": 3, "disagree": 0}, "mean_difference": -40.7, "mean_absolute_difference_as_percent_of_the_mean_size": 11.1, "mean_absolute_difference_in_changes_between_members_as_percent_of_their_mean_size": 3.9}, "LDA against r²SCAN+rVV10": {"on_each_member's_sign": {"agree": 3, "disagree": 0}, "on_each_pair's_order": {"agree": 3, "disagree": 0}, "mean_difference": -37.3, "mean_absolute_difference_as_percent_of_the_mean_size": 10.1, "mean_absolute_difference_in_changes_between_members_as_percent_of_their_mean_size": 10.5}, "HSE06 against r²SCAN+rVV10": {"on_each_member's_sign": {"agree": 3, "disagree": 0}, "on_each_pair's_order": {"agree": 3, "disagree": 0}, "mean_difference": -3.63, "mean_absolute_difference_as_percent_of_the_mean_size": 1.0, "mean_absolute_difference_in_changes_between_members_as_percent_of_their_mean_size": 2.3}}}, {"quantity": "the barrier on the lowest free path found, in meV per formula unit", "methods_and_checks": ["DFT, from structures that the learned potential PET-MAD proposed. Each semilocal functional has its own relaxations, and any other method is a single point on those of r²SCAN+rVV10. A film is a bulk cell, strained from its own composition's stress-free wurtzite phase. A barrier is its top over the starting state, so it leaves out the larger climb from any lower structure on the way. On a free path the rows of atoms needn't reverse in step, so its barrier depends on the cell's size. The main method is r²SCAN+rVV10. The other methods have only the saddle that is highest in the main one. Barriers have no measured values. The nearest checks against measurements follow, for r²SCAN+rVV10. The steepest slope of a uniform reversal's energy against its polarisation, in stress-free cells, against alloy films' coercive fields: 4.0 times as large on 9 values (mark 50%). This missed our marks. In clamped AlScN it's 6 times. Films switch by nuclei and moving walls. That slope's relative changes, against those of coercive fields: the changes are 39% off; 12 of 14 go the right way. This met our marks."]}, {"quantity": "the polarisation that reverses by the layered hexagonal structure, in μC/cm²", "methods_and_checks": ["DFT, from structures that the learned potential PET-MAD proposed. Each semilocal functional has its own relaxations, and any other method is a single point on those of r²SCAN+rVV10. A film is a bulk cell, strained from its own composition's stress-free wurtzite phase. The nearest checks against measurements follow, for r²SCAN+rVV10. The polarisation, against the remanent one of AlScN, AlBN, AlYN, AlGdN, GaScN and ZnMgO films: 7% off on 15 values (mark 10%); the changes are 37% off; 6 of 6 go the right way. This met our marks."], "members": [{"member": "n = 0 (Al48N48)", "r²SCAN+rVV10": 134.9, "r²SCAN": 134.7, "PBEsol": 133.8, "LDA": 136.0}, {"member": "n = 4 (Al40Ca4Zr4N48)", "r²SCAN+rVV10": 122.1, "r²SCAN": 122.0, "PBEsol": 121.0, "LDA": 122.4}, {"member": "n = 8 (Al32Ca8Zr8N48)", "r²SCAN+rVV10": 111.1, "r²SCAN": 111.2, "PBEsol": 109.9, "LDA": 110.8}], "agreement": {"margin": 0.3, "all methods": {"on_each_member's_sign": {"agree": 3, "disagree": 0}, "on_each_pair's_order": {"agree": 3, "disagree": 0}}, "r²SCAN against r²SCAN+rVV10": {"on_each_member's_sign": {"agree": 3, "disagree": 0}, "on_each_pair's_order": {"agree": 3, "disagree": 0}, "mean_difference": -0.0667, "mean_absolute_difference_as_percent_of_the_mean_size": 0.1, "mean_absolute_difference_in_changes_between_members_as_percent_of_their_mean_size": 1.3}, "PBEsol against r²SCAN+rVV10": {"on_each_member's_sign": {"agree": 3, "disagree": 0}, "on_each_pair's_order": {"agree": 3, "disagree": 0}, "mean_difference": -1.13, "mean_absolute_difference_as_percent_of_the_mean_size": 0.9, "mean_absolute_difference_in_changes_between_members_as_percent_of_their_mean_size": 0.4}, "LDA against r²SCAN+rVV10": {"on_each_member's_sign": {"agree": 3, "disagree": 0}, "on_each_pair's_order": {"agree": 3, "disagree": 0}, "mean_difference": 0.367, "mean_absolute_difference_as_percent_of_the_mean_size": 0.5, "mean_absolute_difference_in_changes_between_members_as_percent_of_their_mean_size": 5.9}}}]}